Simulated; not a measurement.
{"formula": "C12H12Na2O14Rb2", "space_group": "P-1", "property": "electric field gradients and quadrupole couplings", "method": {"name": "r²SCAN+rVV10", "program": "dft", "known_error": "In our tests on 74 crystals, 83 quadrupole couplings of various elements lay typically 10% from the measured ones, and within 25% four times in five, though small ones can be far off."}, "notes": ["The gradients are for atoms at rest. Vzz is the tensor's principal value of largest size. A coupling is the size of eQVzz/h, for the isotope's tabulated quadrupole moment Q (Stone, IAEA, INDC(NDS)-0833, 2021). A site's number counts its element's sites in the structure's order.", "Our tests had no ²H. Where water or a CH₃, NH₃ or NH₄ group turns, a measured coupling is an average, and can be far smaller.", "The remaining notes are on the crystal's structure and ground state.", "The gap in r²SCAN+rVV10 is typically 20 to 30% too narrow, by our tests."], "caution": "Some of these results are doubtful; see the notes after them.", "structure": {"cell": {"a": 5.831, "b": 8.362, "c": 10.181, "alpha": 71.95, "beta": 78.24, "gamma": 73.01}, "sites": [["Rb", "2i", 0.2075, 0.2128, 0.7092], ["Na", "2i", 0.2633, 0.8791, 0.5614], ["H", "1a", 0, 0, 0], ["H", "1h", 0.5, 0.5, 0.5], ["H", "2i", 0.0892, 0.604, 0.6677], ["H", "2i", 0.1992, 0.3823, 0.0041], ["H", "2i", 0.4148, 0.643, 0.8211], ["H", "2i", 0.4297, 0.204, 0.0723], ["H", "2i", 0.3734, 0.5481, 0.1003], ["C", "2i", 0.087, 0.1501, 0.1082], ["C", "2i", 0.2142, 0.3404, 0.2222], ["C", "2i", 0.2456, 0.1871, 0.354], ["C", "2i", 0.2417, 0.2725, 0.0954], ["C", "2i", 0.4056, 0.5251, 0.3087], ["C", "2i", 0.4068, 0.4434, 0.1952], ["O", "2i", -0.0195, 0.4526, 0.24], ["O", "2i", 0.0539, 0.8921, 0.7862], ["O", "2i", 0.079, 0.1931, 0.4548], ["O", "2i", 0.119, 0.0966, -0.0016], ["O", "2i", 0.3307, 0.6824, 0.2938], ["O", "2i", 0.4326, 0.0665, 0.3533], ["O", "2i", 0.496, 0.4176, 0.4209]], "relaxed_in": "r²SCAN+rVV10", "starting_structure": "a measured one from the Crystallography Open Database"}, "values": {"sites": {"Rb": {"Vzz_1e21_V_per_m2": -2.54, "asymmetry": 0.51, "isotope": "87Rb", "quadrupole_coupling_size_MHz": 8.2, "highest_NQR_line_MHz": 4.27}, "Na": {"Vzz_1e21_V_per_m2": -0.9, "asymmetry": 0.36, "Vzz_axis": "at 15° to its shortest bond (to O)", "isotope": "23Na", "quadrupole_coupling_size_MHz": 2.27, "highest_NQR_line_MHz": 1.16}, "H1": {"Vzz_1e21_V_per_m2": 0.35, "asymmetry": 0.73, "isotope": "2H", "quadrupole_coupling_size_MHz": 0.024, "highest_NQR_line_MHz": 0.022}, "H2": {"Vzz_1e21_V_per_m2": 0.2, "asymmetry": 0.98, "isotope": "2H", "quadrupole_coupling_size_MHz": 0.014, "highest_NQR_line_MHz": 0.014}, "H3": {"Vzz_1e21_V_per_m2": 3.68, "asymmetry": 0.15, "isotope": "2H", "quadrupole_coupling_size_MHz": 0.254, "highest_NQR_line_MHz": 0.2}, "H4": {"Vzz_1e21_V_per_m2": 2.67, "asymmetry": 0.05, "isotope": "2H", "quadrupole_coupling_size_MHz": 0.185, "highest_NQR_line_MHz": 0.141}, "H5": {"Vzz_1e21_V_per_m2": 2.65, "asymmetry": 0.03, "isotope": "2H", "quadrupole_coupling_size_MHz": 0.183, "highest_NQR_line_MHz": 0.139}, "H6": {"Vzz_1e21_V_per_m2": 2.71, "asymmetry": 0.05, "isotope": "2H", "quadrupole_coupling_size_MHz": 0.187, "highest_NQR_line_MHz": 0.143}, "H7": {"Vzz_1e21_V_per_m2": 2.75, "asymmetry": 0.03, "isotope": "2H", "quadrupole_coupling_size_MHz": 0.19, "highest_NQR_line_MHz": 0.144}, "C1": {"Vzz_1e21_V_per_m2": 4.0, "asymmetry": 0.49}, "C2": {"Vzz_1e21_V_per_m2": 3.14, "asymmetry": 0.24}, "C3": {"Vzz_1e21_V_per_m2": 4.13, "asymmetry": 0.28}, "C4": {"Vzz_1e21_V_per_m2": 0.69, "asymmetry": 0.84}, "C5": {"Vzz_1e21_V_per_m2": 3.95, "asymmetry": 0.64}, "C6": {"Vzz_1e21_V_per_m2": -0.95, "asymmetry": 0.55}, "O1": {"Vzz_1e21_V_per_m2": -16.7, "asymmetry": 0.89, "isotope": "17O", "quadrupole_coupling_size_MHz": 10.3, "highest_NQR_line_MHz": 2.78}, "O2": {"Vzz_1e21_V_per_m2": -14.1, "asymmetry": 0.3, "isotope": "17O", "quadrupole_coupling_size_MHz": 8.71, "highest_NQR_line_MHz": 2.57}, "O3": {"Vzz_1e21_V_per_m2": -11.4, "asymmetry": 0.65, "isotope": "17O", "quadrupole_coupling_size_MHz": 7.07, "highest_NQR_line_MHz": 1.98}, "O4": {"Vzz_1e21_V_per_m2": 11.0, "asymmetry": 0.58, "isotope": "17O", "quadrupole_coupling_size_MHz": 6.83, "highest_NQR_line_MHz": 1.94}, "O5": {"Vzz_1e21_V_per_m2": -15.3, "asymmetry": 0.06, "isotope": "17O", "quadrupole_coupling_size_MHz": 9.48, "highest_NQR_line_MHz": 2.84}, "O6": {"Vzz_1e21_V_per_m2": -13.1, "asymmetry": 0.49, "isotope": "17O", "quadrupole_coupling_size_MHz": 8.12, "highest_NQR_line_MHz": 2.34}, "O7": {"Vzz_1e21_V_per_m2": 10.5, "asymmetry": 0.4, "isotope": "17O", "quadrupole_coupling_size_MHz": 6.52, "highest_NQR_line_MHz": 1.9}}}, "ground_state": {"method": "r²SCAN+rVV10", "program": "dft", "energy_above_hull_meV_per_atom": 122, "magnetic_order": "none"}, "notes_on_the_results": {"notes": ["Where the asymmetry is near 1, Vzz's sign and axis say little."]}, "run_times": {"this_property": ["r²SCAN+rVV10 single point with electric field gradients (42 atoms, 96 k-points): 28 s on 16 vCPUs (AMD EPYC)."]}}